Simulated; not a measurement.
{"formula": "SrBiSb2", "space_group": "P4/mmm", "property": "plasma frequency and Fermi velocity", "method": {"name": "r²SCAN+rVV10", "program": "The DFT code and BoltzTraP2 26.3.1", "known_error": "In our tests on 28 metals, its plasma frequencies missed the measured ones by 13% in the median and were mostly too high, most of all in the magnets Fe and FeSn, at 1.7 and 2.6 times the measured."}, "notes": ["BoltzTraP2 interpolated the bands from 415 irreducible k-points. The sums over the Fermi surface are at 300 K, without spin–orbit coupling. The plasma frequency is Drude's, unscreened. All electrons are taken to have one mean free path λ, which isn't calculated. Correlations that make electrons heavier are left out."], "structure": {"cell": {"a": 5.056, "c": 4.648}, "sites": [["Sr", "1a", 0, 0, 0], ["Bi", "1c", 0.5, 0.5, 0], ["Sb", "2e", 0, 0.5, 0.5]], "relaxed_in": "r²SCAN+rVV10", "starting_structure": "a calculated one from the Alexandria database"}, "values": {"plasma_frequency_eV": 7.0, "rms_fermi_velocity_1e5_m_per_s": 10.7, "resistivity_times_mean_free_path_1e-16_ohm_m2": 11.4, "lowest_plasma_frequency_eV": 6.59, "highest_plasma_frequency_eV": 7.2, "resistivity_times_mean_free_path_along_best_axis_1e-16_ohm_m2": 10.8, "resistivity_times_mean_free_path_along_worst_axis_1e-16_ohm_m2": 13.0}, "ground_state": {"method": "r²SCAN+rVV10", "program": "dft", "energy_above_hull_meV_per_atom": 129, "magnetic_order": "none"}, "notes_on_the_results": {"notes": ["The plasma frequency is 7.20 eV in the ab plane and 6.59 along c, with a root mean square of 7.00. On their own k-mesh, these sums have 0.48 states per eV and atom at the Fermi level.", "The resistivity times λ is 10.8 × 10⁻¹⁶ Ω m² in the ab plane and 13.0 along c, with a harmonic mean of 11.4."]}, "run_times": {"this_property": ["r²SCAN+rVV10 single point with band energies, 2 runs (4 atoms, 360 k-points): 7 s (bands at 165 k-points) and 13 s (bands at 70 k-points) on 4 vCPUs.", "r²SCAN+rVV10 single point with band energies, 3 runs (4 atoms, 360 k-points): from 4 s (bands at 320 k-points) to 5 s (bands at 415 k-points) on 16 vCPUs (AMD EPYC), summing to 13 s.", "BoltzTraP2, band interpolation and Boltzmann transport, 3 runs (4 atoms, 4 bands): from 9 s (70 irreducible k-points) to 10 s (165 irreducible k-points) on 4 vCPUs (AMD EPYC), summing to 28 s.", "Together these used 6.7 vCPU-minutes."]}}